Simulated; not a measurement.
{"formula": "C13H10F2N2O3", "space_group": "P-1", "property": "refractive index and optical absorption", "method": {"name": "r²SCAN+rVV10 by independent particles, moved to HSE06's gap, without excitons, local fields, phonons or spin–orbit coupling", "program": "dft", "known_error": "In our tests on three crystals of molecules or rare-gas atoms the refractive index was 6 to 9% too high, partly because their relaxed cells are denser than the measured ones."}, "notes": ["Local fields, which are strong in a molecule or a molecular ion, would lower the index most along its bonds, and can halve the birefringence, though they hardly changed a carbonate's.", "The onsets rest on HSE06's gap, which is too narrow in such crystals, and leave out excitons, which lower a real edge and so take back much of that error, or reverse it. In our two tests, that gap lay 0.3 and 0.4 eV above the measured edge of absorption.", "Coordinates of k are in the reciprocal axes of the conventional cell.", "The remaining notes are on the crystal's structure and ground state.", "In a crystal of molecules, the gap in r²SCAN+rVV10 was typically 35 to 45% narrower than by G₀W₀ in our tests."], "values": {"refractive_index_at_long_wavelengths": 1.73, "electronic_permittivity": 3.01, "refractive_index_at_589_nm": 1.78, "refractive_index_at_589_nm_by_polarisation": {"at 13° from a": 1.5, "at 8° from c": 1.89, "nearly perpendicular to the ac plane": 1.92}, "birefringence_at_long_wavelengths": 0.378, "birefringence_at_589_nm": 0.42, "abbe_number": 23, "onset_of_direct_absorption_at_1_per_μm_eV": 4.37, "onset_above_band_gap_eV": 0.05, "onset_of_direct_absorption_at_10_per_μm_eV": 4.94, "direct_absorption_at_589_nm_per_μm": 0, "efficiency_of_an_ideal_solar_cell_0.5_μm_thick_by_direct_absorption_percent": 0.0}, "structure": {"cell": {"a": 6.939, "b": 7.557, "c": 12.494, "alpha": 73.51, "beta": 83.92, "gamma": 68.05}, "sites": [["C", "2i", 0.0398, 0.2408, 0.118], ["C", "2i", 0.0854, 0.0503, 0.2078], ["C", "2i", 0.1132, 0.88, 0.1759], ["C", "2i", 0.1094, 0.0348, 0.3198], ["C", "2i", 0.1673, 0.7009, 0.2564], ["C", "2i", 0.1639, 0.8493, 0.3948], ["C", "2i", 0.2879, 0.3533, 0.6083], ["C", "2i", 0.3486, 0.1498, 0.6855], ["C", "2i", 0.3608, 0.986, 0.6502], ["C", "2i", 0.3947, 0.1091, 0.7981], ["C", "2i", 0.416, 0.7959, 0.7194], ["C", "2i", 0.4487, 0.9222, 0.871], ["C", "2i", 0.46, 0.7655, 0.8305], ["H", "2i", 0.0593, 0.4607, 0.912], ["H", "2i", 0.0827, 0.5824, 0.7727], ["H", "2i", 0.0928, 0.888, 0.0897], ["H", "2i", 0.0906, 0.162, 0.3494], ["H", "2i", 0.1905, 0.5641, 0.2358], ["H", "2i", 0.1874, 0.8267, 0.4826], ["H", "2i", 0.2756, 0.4981, 0.4485], ["H", "2i", 0.4169, 0.6777, 0.6862], ["H", "2i", 0.4982, 0.3822, 0.1136], ["H", "2i", 0.4845, 0.9002, 0.957], ["O", "2i", 0.0755, 0.2346, 0.0194], ["O", "2i", 0.1944, 0.5031, 0.6401], ["O", "2i", 0.3435, 0.3541, 0.5054], ["N", "2i", 0.0327, 0.5912, 0.8511], ["N", "2i", 0.1938, 0.6863, 0.3634], ["F", "2i", 0.3065, 0.0141, 0.5455], ["F", "2i", 0.3938, 0.2574, 0.8373]], "relaxed_in": "r²SCAN+rVV10", "starting_structure": "a measured one from the Crystallography Open Database"}, "ground_state": {"method": "r²SCAN+rVV10", "program": "dft", "energy_above_hull_meV_per_atom": 263, "magnetic_order": "none"}, "notes_on_the_results": {"notes": ["Every transition is moved up by 0.86 eV, which makes the least direct gap 4.35 eV, as in HSE06. The band gap in HSE06 is 4.32 eV, and without phonons nothing is absorbed between the two.", "The transition across r²SCAN+rVV10's least direct gap, at a point near k = (0.5, 0.42, −0.2), is weak: its Kane energy 2|p|²/m is 0.04 eV, as a mean over polarisations. The first transition at that point whose mean Kane energy is 1 eV or more lies 0.76 eV higher.", "Some polarisation reaches 1 per μm at 4.35 eV, and at 4.45 eV all of them do, a spread of 0.11 eV. The first polarisation lies at 23° from b and the last at 40° from c, 77° apart.", "Up to 11 eV, the mean ε₂, smoothed by 0.1 eV, has peaks of 3.6 at 5.4 eV, 5.2 at 6.1 eV, 2.3 at 7.1 eV and 0.99 at 8.6 eV.", "The remaining notes are on the crystal's structure and ground state.", "Its volume ends 6% smaller than in the measured structure from which it began. The calculation leaves out thermal and zero-point expansion."]}, "run_times": {"this_property": ["HSE06 single point with band energies (60 atoms, 12 k-points, bands at 7 k-points): 28 s on 16 vCPUs (AMD EPYC).", "r²SCAN+rVV10 single point with independent-particle optics (60 atoms, 32 k-points, 8-point k-mesh for the optics, 247 bands, k·p interpolation between the k-points): 27 s on 16 vCPUs (AMD EPYC).", "r²SCAN+rVV10 single point with independent-particle optics (60 atoms, 32 k-points, 1 k-point for the optics, 84 empty bands): 22 s on 16 vCPUs (AMD EPYC).", "Together these used 21 vCPU-minutes."]}}